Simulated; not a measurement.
{"formula": "Cr2S3", "space_group": "P-31c", "property": "infrared spectrum", "method": {"name": "r²SCAN, from the harmonic vibrations at Γ and the Born charges, with those charges from Berry phases, and with the electronic permittivity in PBEsol+U (U = 2.8 eV on Cr)", "program": "dft", "known_error": "In our tests of r²SCAN on 200 measured infrared and Raman lines of 41 crystals, half of the frequencies were within 1.6% and nine in ten within 7%, soft ones worst, but no intensity was compared with a measurement; none of those tests was on a magnet."}, "notes": ["By symmetry, the optical modes are 4A1g + 9Eg, seen in Raman spectra alone; 5A2u + 10Eu, seen in infrared spectra alone; and 5A1u + 5A2g, seen in neither.", "Only a few kinds of bond are examined in naming a mode's motion, so it may also stretch others.", "The magnetic order has less symmetry than the atoms, and the modes are averaged over its domains, so any splitting that it causes is left out.", "The lines are at their harmonic, transverse frequencies. Stability away from Γ wasn't calculated. Intensities are areas, averaged over directions and for a mole of the formula as it's written. A relative one has the largest as 100, and is null where symmetry forbids the line. Brackets give the direction of the field that is absorbed. Only the main shares of the kinetic energy are given.", "The remaining notes are on the crystal's structure and ground state.", "r²SCAN can choose the wrong magnetic order, or give one to a crystal that really has none."], "caution": "The crystal's structure or ground state is in some doubt; see the notes after the results.", "values": {"infrared_active_lines": 15, "strongest_line_cm-1": null}, "structure": {"cell": {"a": 5.953, "c": 11.265}, "sites": [["Cr", "2b", 0, 0, 0], ["Cr", "2c", "1/3", "2/3", 0.25], ["Cr", "4f", "1/3", "2/3", 0.5127], ["S", "12i", 0.0158, 0.343, 0.1193]], "relaxed_in": "r²SCAN", "starting_structure": "a calculated one from the Materials Project"}, "ground_state": {"method": "r²SCAN", "program": "dft", "energy_above_hull_meV_per_atom": 0, "magnetic_order": "ferrimagnetic", "kind_of_order_is_decided_in_this_method": false}, "notes_on_the_results": {"notes": ["HSE06 gave no electronic permittivity. The response to a field didn't converge with the k-points of our usual mesh, and no finer one was run. So PBEsol stood in for HSE06, with a U of 2.8 eV on Cr. In our tests PBEsol+U's value was 8 to 34% above HSE06's in seven magnets, and 81% in one with a narrow gap, so it doesn't compare well with another crystal's in HSE06. The response to a field didn't converge with the k-points of our usual mesh, and a run on a finer one gave no result. The DFT code puts the error of ε∞ at 1.3. So the spectrum's numbers are only as calculated, and none but the number of lines counts as a value.", "The Born charges, as means over directions and each element's atoms, are 2.53 for Cr and −1.69 for S. A line's dipole needn't follow from the mean Born charges, since their principal values run from 1.30 to 5.49 for Cr and from −2.79 to −1.07 for S.", "The remaining notes are on the crystal's structure and ground state.", "The magnetic order is undecided, since the lowest states are too close to rank with confidence.", "In its magnetic order, a distortion shifts atoms by up to 0.04 Å, which is averaged out in the structure that is given.", "Without a U, the gap in r²SCAN of a compound with moments on an open d shell can be several times too narrow."]}, "run_times": {"this_property": ["r²SCAN finite-difference Γ-point phonons with their ground state (20 atoms, 75 k-points, spin-polarised): 12 min on 16 vCPUs (AMD EPYC).", "r²SCAN single point with Berry-phase polarisation, 21 runs (20 atoms, 196 k-points, spin-polarised): 2.0 to 8.0 min each on 16 vCPUs (AMD EPYC), summing to 1.8 h.", "HSE06 single point (20 atoms, 32 k-points, spin-polarised): 66 s on 16 vCPUs (AMD EPYC).", "HSE06 DFPT permittivity and Born charges with their ground state (20 atoms, 32 k-points, spin-polarised): 41 min on 32 vCPUs (AMD EPYC).", "PBEsol+U single point, 12 runs (20 atoms, 32 k-points, spin-polarised): from 12 s (light settings) to 60 s on 4 vCPUs (AMD EPYC), summing to 7.2 min.", "PBEsol+U single point (20 atoms, 150 k-points, spin-polarised): 13 s on 16 vCPUs (AMD EPYC).", "PBEsol+U search for the lowest filling of the orbitals, 2 runs (20 atoms, 9 k-points, spin-polarised, light settings): 7 to 8 s each on 4 vCPUs (AMD EPYC).", "PBEsol+U single point with band energies, 2 runs (20 atoms, 150 k-points, spin-polarised): 10 s (bands at 3 k-points) and 25 s (bands at 69 k-points) on 16 vCPUs (AMD EPYC).", "PBEsol+U DFPT permittivity and Born charges with their ground state, 2 runs (20 atoms, spin-polarised): 7.2 min (150 k-points, 600-point k-mesh for the field's response in a reduced basis) and 24 min (576 k-points) on 32 vCPUs (AMD EPYC).", "Together these used 72 vCPU-hours."]}}